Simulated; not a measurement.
{"material": "amorphous Al₀.₇Ta₀.₃O₁.₈ on GaN", "family": "amorphous insulators on GaN and silicon carbide", "design": {"channel": "GaN", "host": "Al", "guest": "Ta", "share": 0.3, "nitrogen": 0}, "what": "one periodic stack of amorphous Al₀.₇Ta₀.₃O₁.₈ and GaN(0001), with two interfaces", "formula": "Al28Ga120Ta12H18N120O81", "method": "Quenched from the melt with the learned potential PET-MAD, and partly relaxed in r²SCAN with the channel's inner planes held. The barriers use this stack's line-up, HSE06 edges for the channel, and dielectric-dependent PBE0 edges for the vibrating glass. The channel is two mirrored halves, whose backs are capped with hydrogen and face each other across a gap.", "check_against_measurements": {"summary": "Barriers for holes were compared with 18 photoemission values from three groups, mostly of simple oxides on GaN. A change of insulator within one group's values was 0.63 eV off, against 1.03 eV for predicting no change, but among the metal oxides alone it was hardly better than predicting no change. Barriers for electrons failed the same check (1.6 eV off, no better than no change), and oxynitrides, the interface's own dipole and the other properties are unchecked.", "properties": {"barrier for holes": {"bar": "missed, with an error in a change of 0.63 eV, where 0.5 was allowed and predicting no change gives 1.03", "least_change_taken_as_resolved": "0.65 eV"}}, "failed": {"barrier for electrons": "an error in a change of 1.63 eV, against a bar of 0.50 and 1.60 for predicting no change"}}, "known_limit": "Against 12 measured cases on GaN and SiC, ten of this method's conduction edges were within about 0.8 eV, as often high as low. MgO's was about 3 eV too low, and that of an oxide of Al and Ti 1.5 eV too high. So a change in the barrier for electrons between insulators was no better than predicting none.", "caveats": ["By our own rule, a cell is partly crystallised if its cations' strongest Bragg peak is over half a perfect crystal's. Glassy ones have 0.15 to 0.4 of it, and some lie between.", "The hybrid's gaps of these glasses can miss those of real films by about 2 eV either way. Silica's is 9.9 eV against a measured 8.9 (Afanas'ev and Stesmans, 2000), and MgO's barriers on GaN are 2.3 eV for holes and 0.1 for electrons, against a measured 1.2 and 2.8 (Supardan and colleagues, 2019)."], "against_photoemission": "This very pair wasn't compared. In the check's Al₂O₃ on GaN, the insulator's conduction edge over the channel's valence edge is 0.13 eV above the median of 3 series of measurements (whose values span 0.8 eV), and the barrier for holes is within 0.1 eV of the median of 2 series of measurements (whose values span 0.8 eV). This design may miss by another amount.", "quench_ps": 13.8, "partly_crystallised": false, "strongest_bragg_peak_of_the_cations": 0.283, "barriers_ev": {"electrons": 2.373, "holes": 1.116}, "r2scan_gap_at_one_k_point_ev": 1.45, "largest_force_left_ev_angstrom": 0.071, "structure_from_learned_potential": {"lattice_angstrom": [[9.567, 5.524, 0.0], [-9.567, 5.524, 0.0], [0.0, 0.0, 45.65]], "sites_fractional": [["Ga", 0.0014, 0.5008, 0.613], ["Ga", 0.1615, 0.8282, 0.6144], ["Ga", 0.0099, 0.0015, 0.6148], ["Ga", 0.1714, 0.3367, 0.6115], ["Ga", 0.334, 0.6679, 0.6175], ["Ga", 0.3404, 0.1759, 0.6167], ["Ga", 0.5096, 0.5068, 0.6167], ["Ga", 0.6736, 0.8386, 0.6111], ["Ga", 0.4986, 0.9988, 0.6171], ["Ga", 0.6703, 0.3359, 0.6155], ["Ga", 0.8383, 0.6756, 0.6125], ["Ga", 0.8301, 0.165, 0.6119], ["N", 0.1697, 0.666, 0.6001], ["N", 0.3326, 0.0016, 0.6039], ["N", 0.1742, 0.1701, 0.6003], ["N", 0.3415, 0.5065, 0.6014], ["N", 0.4999, 0.8349, 0.6014], ["N", 0.5048, 0.3374, 0.6015], ["N", 0.6697, 0.6706, 0.5989], ["N", 0.8443, 0.0056, 0.5998], ["N", 0.6607, 0.1655, 0.5999], ["N", 0.8345, 0.5038, 0.601], ["N", 0.0056, 0.8376, 0.5983], ["N", 0.0002, 0.3325, 0.5999], ["Ga", 0.1678, 0.6667, 0.5578], ["Ga", 0.3334, 0.0005, 0.5591], ["Ga", 0.1678, 0.1663, 0.5577], ["Ga", 0.336, 0.5025, 0.5584], ["Ga", 0.4988, 0.8334, 0.5583], ["Ga", 0.5004, 0.3341, 0.5585], ["Ga", 0.6665, 0.6663, 0.5571], ["Ga", 0.8357, 0.0008, 0.5572], ["Ga", 0.6646, 0.1662, 0.5576], ["Ga", 0.833, 0.5003, 0.5578], ["Ga", 0.0009, 0.8342, 0.5568], ["Ga", 0.0001, 0.3332, 0.5571], ["N", 0.0, 0.5, 0.5437], ["N", 0.1667, 0.8333, 0.5437], ["N", 0.0, 0.0, 0.5437], ["N", 0.1667, 0.3333, 0.5437], ["N", 0.3333, 0.6667, 0.5437], ["N", 0.3333, 0.1667, 0.5437], ["N", 0.5, 0.5, 0.5437], ["N", 0.6667, 0.8333, 0.5437], ["N", 0.5, 0.0, 0.5437], ["N", 0.6667, 0.3333, 0.5437], ["N", 0.8333, 0.6667, 0.5437], ["N", 0.8333, 0.1667, 0.5437], ["Ga", 0.0, 0.5, 0.5008], ["Ga", 0.1667, 0.8333, 0.5008], ["Ga", 0.0, 0.0, 0.5008], ["Ga", 0.1667, 0.3333, 0.5008], ["Ga", 0.3333, 0.6667, 0.5008], ["Ga", 0.3333, 0.1667, 0.5008], ["Ga", 0.5, 0.5, 0.5008], ["Ga", 0.6667, 0.8333, 0.5008], ["Ga", 0.5, 0.0, 0.5008], ["Ga", 0.6667, 0.3333, 0.5008], ["Ga", 0.8333, 0.6667, 0.5008], ["Ga", 0.8333, 0.1667, 0.5008], ["N", 0.1667, 0.6667, 0.4868], ["N", 0.3333, 1.0, 0.4868], ["N", 0.1667, 0.1667, 0.4868], ["N", 0.3333, 0.5, 0.4868], ["N", 0.5, 0.8333, 0.4868], ["N", 0.5, 0.3333, 0.4868], ["N", 0.6667, 0.6667, 0.4868], ["N", 0.8333, 1.0, 0.4868], ["N", 0.6667, 0.1667, 0.4868], ["N", 0.8333, 0.5, 0.4868], ["N", 0.0, 0.8333, 0.4868], ["N", 1.0, 0.3333, 0.4868], ["Ga", 0.1667, 0.6667, 0.4439], ["Ga", 0.3333, 1.0, 0.4439], ["Ga", 0.1667, 0.1667, 0.4439], ["Ga", 0.3333, 0.5, 0.4439], ["Ga", 0.5, 0.8333, 0.4439], ["Ga", 0.5, 0.3333, 0.4439], ["Ga", 0.6667, 0.6667, 0.4439], ["Ga", 0.8333, 1.0, 0.4439], ["Ga", 0.6667, 0.1667, 0.4439], ["Ga", 0.8333, 0.5, 0.4439], ["Ga", 0.0, 0.8333, 0.4439], ["Ga", 1.0, 0.3333, 0.4439], ["N", 0.0, 0.5, 0.4299], ["N", 0.1667, 0.8333, 0.4299], ["N", 0.0, 0.0, 0.4299], ["N", 0.1667, 0.3333, 0.4299], ["N", 0.3333, 0.6667, 0.4299], ["N", 0.3333, 0.1667, 0.4299], ["N", 0.5, 0.5, 0.4299], ["N", 0.6667, 0.8333, 0.4299], ["N", 0.5, 0.0, 0.4299], ["N", 0.6667, 0.3333, 0.4299], ["N", 0.8333, 0.6667, 0.4299], ["N", 0.8333, 0.1667, 0.4299], ["Ga", 0.0, 0.5, 0.387], ["Ga", 0.1667, 0.8333, 0.387], ["Ga", 0.0, 0.0, 0.387], ["Ga", 0.1667, 0.3333, 0.387], ["Ga", 0.3333, 0.6667, 0.387], ["Ga", 0.3333, 0.1667, 0.387], ["Ga", 0.5, 0.5, 0.387], ["Ga", 0.6667, 0.8333, 0.387], ["Ga", 0.5, 0.0, 0.387], ["Ga", 0.6667, 0.3333, 0.387], ["Ga", 0.8333, 0.6667, 0.387], ["Ga", 0.8333, 0.1667, 0.387], ["N", 0.1667, 0.6667, 0.373], ["N", 0.3333, 1.0, 0.373], ["N", 0.1667, 0.1667, 0.373], ["N", 0.3333, 0.5, 0.373], ["N", 0.5, 0.8333, 0.373], ["N", 0.5, 0.3333, 0.373], ["N", 0.6667, 0.6667, 0.373], ["N", 0.8333, 1.0, 0.373], ["N", 0.6667, 0.1667, 0.373], ["N", 0.8333, 0.5, 0.373], ["N", 0.0, 0.8333, 0.373], ["N", 1.0, 0.3333, 0.373], ["H", 0.3333, 1.0, 0.3507], ["H", 0.1667, 0.1667, 0.3507], ["H", 0.3333, 0.5, 0.3507], ["H", 0.5, 0.8333, 0.3507], ["H", 0.6667, 0.6667, 0.3507], ["H", 0.6667, 0.1667, 0.3507], ["H", 0.8333, 0.5, 0.3507], ["H", 0.0, 0.8333, 0.3507], ["H", 1.0, 0.3333, 0.3507], ["Ga", 0.9958, 0.4998, 0.9983], ["Ga", 0.1707, 0.8395, 0.998], ["Ga", 0.998, 0.9987, 0.0069], ["Ga", 0.1649, 0.3336, 0.0016], ["Ga", 0.3298, 0.6631, 0.0003], ["Ga", 0.3369, 0.1666, 0.0001], ["Ga", 0.4941, 0.5002, 0.998], ["Ga", 0.6582, 0.8313, 0.9994], ["Ga", 0.4963, 0.998, 0.0017], ["Ga", 0.6628, 0.3314, 0.9986], ["Ga", 0.825, 0.666, 0.0019], ["Ga", 0.8324, 0.1658, 0.002], ["N", 0.1626, 0.6672, 0.0122], ["N", 0.3325, 0.0005, 0.0157], ["N", 0.1666, 0.1647, 0.0141], ["N", 0.332, 0.5, 0.0151], ["N", 0.4954, 0.8307, 0.0149], ["N", 0.5009, 0.3384, 0.0134], ["N", 0.6603, 0.6669, 0.0144], ["N", 0.8288, 0.9952, 0.0144], ["N", 0.663, 0.1662, 0.0143], ["N", 0.8304, 0.5005, 0.0139], ["N", 0.9976, 0.8307, 0.0135], ["N", 0.0002, 0.3371, 0.0147], ["Ga", 0.1661, 0.6666, 0.0558], ["Ga", 0.3332, 0.9999, 0.0573], ["Ga", 0.1688, 0.168, 0.0576], ["Ga", 0.3345, 0.5009, 0.0571], ["Ga", 0.4993, 0.8327, 0.0571], ["Ga", 0.5012, 0.3351, 0.0562], ["Ga", 0.6649, 0.6662, 0.0568], ["Ga", 0.8309, 0.9989, 0.0577], ["Ga", 0.6654, 0.167, 0.0569], ["Ga", 0.833, 0.4992, 0.0565], ["Ga", 0.0003, 0.8314, 0.0573], ["Ga", 0.0006, 0.335, 0.057], ["N", 0.0, 0.5, 0.0709], ["N", 0.1667, 0.8333, 0.0709], ["N", 0.0, 0.0, 0.0709], ["N", 0.1667, 0.3333, 0.0709], ["N", 0.3333, 0.6667, 0.0709], ["N", 0.3333, 0.1667, 0.0709], ["N", 0.5, 0.5, 0.0709], ["N", 0.6667, 0.8333, 0.0709], ["N", 0.5, 0.0, 0.0709], ["N", 0.6667, 0.3333, 0.0709], ["N", 0.8333, 0.6667, 0.0709], ["N", 0.8333, 0.1667, 0.0709], ["Ga", 0.0, 0.5, 0.1138], ["Ga", 0.1667, 0.8333, 0.1138], ["Ga", 0.0, 0.0, 0.1138], ["Ga", 0.1667, 0.3333, 0.1138], ["Ga", 0.3333, 0.6667, 0.1138], ["Ga", 0.3333, 0.1667, 0.1138], ["Ga", 0.5, 0.5, 0.1138], ["Ga", 0.6667, 0.8333, 0.1138], ["Ga", 0.5, 0.0, 0.1138], ["Ga", 0.6667, 0.3333, 0.1138], ["Ga", 0.8333, 0.6667, 0.1138], ["Ga", 0.8333, 0.1667, 0.1138], ["N", 0.1667, 0.6667, 0.1278], ["N", 0.3333, 1.0, 0.1278], ["N", 0.1667, 0.1667, 0.1278], ["N", 0.3333, 0.5, 0.1278], ["N", 0.5, 0.8333, 0.1278], ["N", 0.5, 0.3333, 0.1278], ["N", 0.6667, 0.6667, 0.1278], ["N", 0.8333, 1.0, 0.1278], ["N", 0.6667, 0.1667, 0.1278], ["N", 0.8333, 0.5, 0.1278], ["N", 0.0, 0.8333, 0.1278], ["N", 1.0, 0.3333, 0.1278], ["Ga", 0.1667, 0.6667, 0.1707], ["Ga", 0.3333, 1.0, 0.1707], ["Ga", 0.1667, 0.1667, 0.1707], ["Ga", 0.3333, 0.5, 0.1707], ["Ga", 0.5, 0.8333, 0.1707], ["Ga", 0.5, 0.3333, 0.1707], ["Ga", 0.6667, 0.6667, 0.1707], ["Ga", 0.8333, 1.0, 0.1707], ["Ga", 0.6667, 0.1667, 0.1707], ["Ga", 0.8333, 0.5, 0.1707], ["Ga", 0.0, 0.8333, 0.1707], ["Ga", 1.0, 0.3333, 0.1707], ["N", 0.0, 0.5, 0.1847], ["N", 0.1667, 0.8333, 0.1847], ["N", 0.0, 0.0, 0.1847], ["N", 0.1667, 0.3333, 0.1847], ["N", 0.3333, 0.6667, 0.1847], ["N", 0.3333, 0.1667, 0.1847], ["N", 0.5, 0.5, 0.1847], ["N", 0.6667, 0.8333, 0.1847], ["N", 0.5, 0.0, 0.1847], ["N", 0.6667, 0.3333, 0.1847], ["N", 0.8333, 0.6667, 0.1847], ["N", 0.8333, 0.1667, 0.1847], ["Ga", 0.0, 0.5, 0.2276], ["Ga", 0.1667, 0.8333, 0.2276], ["Ga", 0.0, 0.0, 0.2276], ["Ga", 0.1667, 0.3333, 0.2276], ["Ga", 0.3333, 0.6667, 0.2276], ["Ga", 0.3333, 0.1667, 0.2276], ["Ga", 0.5, 0.5, 0.2276], ["Ga", 0.6667, 0.8333, 0.2276], ["Ga", 0.5, 0.0, 0.2276], ["Ga", 0.6667, 0.3333, 0.2276], ["Ga", 0.8333, 0.6667, 0.2276], ["Ga", 0.8333, 0.1667, 0.2276], ["N", 0.1667, 0.6667, 0.2416], ["N", 0.3333, 1.0, 0.2416], ["N", 0.1667, 0.1667, 0.2416], ["N", 0.3333, 0.5, 0.2416], ["N", 0.5, 0.8333, 0.2416], ["N", 0.5, 0.3333, 0.2416], ["N", 0.6667, 0.6667, 0.2416], ["N", 0.8333, 1.0, 0.2416], ["N", 0.6667, 0.1667, 0.2416], ["N", 0.8333, 0.5, 0.2416], ["N", 0.0, 0.8333, 0.2416], ["N", 1.0, 0.3333, 0.2416], ["H", 0.3333, 1.0, 0.2639], ["H", 0.1667, 0.1667, 0.2639], ["H", 0.3333, 0.5, 0.2639], ["H", 0.5, 0.8333, 0.2639], ["H", 0.6667, 0.6667, 0.2639], ["H", 0.6667, 0.1667, 0.2639], ["H", 0.8333, 0.5, 0.2639], ["H", 0.0, 0.8333, 0.2639], ["H", 1.0, 0.3333, 0.2639], ["O", 0.3876, 0.1712, 0.9623], ["Al", 0.6499, 0.1074, 0.897], ["O", 0.0733, 0.5683, 0.7532], ["O", 0.8513, 0.4011, 0.7043], ["O", 0.2969, 0.6595, 0.6575], ["O", 0.9776, 0.2392, 0.8591], ["O", 0.7299, 0.2926, 0.7568], ["O", 0.8457, 0.1705, 0.9635], ["O", 0.0404, 0.7278, 0.8208], ["O", 0.5108, 0.7731, 0.8555], ["O", 0.1714, 0.2432, 0.81], ["O", 0.2404, 0.1859, 0.8627], ["Ta", 0.0715, 0.5868, 0.8341], ["Al", 0.3381, 0.635, 0.8675], ["Ta", 0.4497, 0.8152, 0.9344], ["O", 0.2767, 0.0406, 0.8115], ["O", 0.6761, 0.0968, 0.8592], ["O", 0.9703, 0.8419, 0.8979], ["Al", 0.6654, 0.9886, 0.6685], ["Al", 0.375, 0.3531, 0.8721], ["O", 0.0096, 0.1256, 0.9085], ["Al", 0.1703, 0.7337, 0.7362], ["O", 0.0699, 0.4421, 0.8093], ["Ta", 0.2345, 0.4303, 0.8138], ["O", 0.3254, 0.8488, 0.9159], ["O", 0.805, 0.6645, 0.853], ["Al", 0.9322, 0.7988, 0.8302], ["Al", 0.1248, 0.6342, 0.6731], ["Al", 0.847, 0.32, 0.6706], ["O", 0.3742, 0.214, 0.6595], ["Ta", 0.383, 0.6588, 0.7026], ["O", 0.7652, 0.051, 0.8121], ["Al", 0.3492, 0.9954, 0.7838], ["O", 0.4476, 0.1367, 0.7621], ["O", 0.1707, 0.6241, 0.8689], ["O", 0.3183, 0.8046, 0.7067], ["O", 0.7879, 0.6813, 0.6977], ["O", 0.3299, 0.6482, 0.9592], ["O", 0.7345, 0.0213, 0.7041], ["Ta", 0.9098, 0.0863, 0.7202], ["O", 0.0374, 0.9709, 0.8434], ["O", 0.5873, 0.3868, 0.715], ["O", 0.1937, 0.3318, 0.6512], ["O", 0.8063, 0.5403, 0.9084], ["Al", 0.4986, 0.6419, 0.7669], ["O", 0.2985, 0.6547, 0.8223], ["O", 0.5817, 0.7857, 0.7921], ["O", 0.9903, 0.4763, 0.6535], ["O", 0.5663, 0.7328, 0.6932], ["O", 0.0508, 0.7067, 0.704], ["Al", 0.467, 0.8001, 0.8181], ["Al", 0.5694, 0.2344, 0.7377], ["O", 0.9578, 0.4846, 0.9573], ["Al", 0.6509, 0.6719, 0.9441], ["O", 0.2237, 0.0528, 0.9099], ["O", 0.6407, 0.6315, 0.7529], ["Al", 0.8186, 0.6833, 0.8912], ["Al", 0.7758, 0.6467, 0.7773], ["O", 0.6801, 0.7106, 0.9057], ["O", 0.1082, 0.7673, 0.6525], ["O", 0.543, 0.4011, 0.8603], ["Ta", 0.1583, 0.3597, 0.6887], ["Al", 0.5427, 0.2978, 0.6798], ["O", 0.6854, 0.3307, 0.6565], ["Al", 0.6817, 0.7018, 0.6696], ["O", 0.9583, 0.2486, 0.6874], ["Al", 0.6491, 0.8284, 0.8827], ["O", 0.6475, 0.2678, 0.8221], ["Al", 0.1931, 0.112, 0.8271], ["Al", 0.7095, 0.5601, 0.7254], ["O", 0.821, 0.2441, 0.9094], ["Al", 0.8329, 0.2987, 0.9464], ["Ta", 0.3435, 0.0289, 0.9349], ["O", 0.1934, 0.8917, 0.9604], ["O", 0.6919, 0.8601, 0.651], ["Ta", 0.9931, 0.8212, 0.6822], ["O", 0.3617, 0.38, 0.9088], ["O", 0.2032, 0.3439, 0.9632], ["O", 0.6103, 0.9308, 0.9078], ["O", 0.5698, 0.5333, 0.6545], ["O", 0.4767, 0.96, 0.8085], ["O", 0.1285, 0.4155, 0.912], ["O", 0.9703, 0.2686, 0.7414], ["Al", 0.6307, 0.1044, 0.8217], ["O", 0.8416, 0.994, 0.7556], ["O", 0.9542, 0.9448, 0.7048], ["Ta", 0.071, 0.0269, 0.8871], ["O", 0.8072, 0.9371, 0.8659], ["O", 0.7906, 0.6507, 0.961], ["O", 0.8361, 0.5753, 0.7508], ["O", 0.8546, 0.7489, 0.6498], ["O", 0.6906, 0.5231, 0.8041], ["O", 0.7023, 0.3449, 0.9582], ["Ta", 0.2934, 0.4667, 0.9326], ["Al", 0.8209, 0.5218, 0.9446], ["O", 0.3198, 0.4676, 0.8534], ["O", 0.3979, 0.6502, 0.9059], ["O", 0.3756, 0.4982, 0.7868], ["O", 0.6319, 0.8095, 0.9592], ["O", 0.1488, 0.1953, 0.7055], ["O", 0.4015, 0.6789, 0.7428], ["O", 0.8453, 0.8106, 0.7974], ["O", 0.7782, 0.1524, 0.6508], ["O", 0.2193, 0.9755, 0.6919], ["O", 0.4961, 0.5253, 0.9575], ["Al", 0.8316, 0.0879, 0.8488], ["O", 0.4748, 0.9594, 0.9619], ["Ta", 0.7002, 0.4423, 0.838], ["Al", 0.3806, 0.9733, 0.6906], ["Al", 0.7648, 0.9186, 0.789], ["O", 0.2403, 0.852, 0.7632], ["O", 0.1546, 0.5296, 0.7004], ["O", 0.0733, 0.0056, 0.6531], ["Ta", 0.9108, 0.4042, 0.742], ["Al", 0.9882, 0.267, 0.8964], ["O", 0.8883, 0.4743, 0.8473], ["Al", 0.2072, 0.1167, 0.6782], ["O", 0.5148, 0.1219, 0.9121], ["O", 0.4947, 0.9711, 0.6596], ["O", 0.3489, 0.4716, 0.7024], ["O", 0.5113, 0.1436, 0.7022]]}, "structure_after_r2scan": {"lattice_angstrom": [[9.567, 5.524, 0.0], [-9.567, 5.524, 0.0], [0.0, 0.0, 45.65]], "sites_fractional": [["Ga", 0.0005, 0.4996, 0.6132], ["Ga", 0.1605, 0.8268, 0.6145], ["Ga", 0.0098, 0.0008, 0.6149], ["Ga", 0.1711, 0.3358, 0.6116], ["Ga", 0.3327, 0.6667, 0.6174], ["Ga", 0.3399, 0.1746, 0.6168], ["Ga", 0.5088, 0.5065, 0.6163], ["Ga", 0.673, 0.8375, 0.6113], ["Ga", 0.4982, 0.9974, 0.6171], ["Ga", 0.6692, 0.3348, 0.6156], ["Ga", 0.8376, 0.6749, 0.6125], ["Ga", 0.8295, 0.1637, 0.6122], ["N", 0.1686, 0.6648, 0.6001], ["N", 0.3323, 0.0004, 0.604], ["N", 0.1742, 0.1694, 0.6003], ["N", 0.3402, 0.5056, 0.6013], ["N", 0.4996, 0.8339, 0.6015], ["N", 0.504, 0.3366, 0.6016], ["N", 0.6701, 0.6705, 0.5987], ["N", 0.8439, 0.0048, 0.5999], ["N", 0.6605, 0.1647, 0.6], ["N", 0.8338, 0.5028, 0.6011], ["N", 0.005, 0.8368, 0.5984], ["N", 0.9995, 0.3314, 0.6001], ["Ga", 0.1676, 0.6666, 0.5578], ["Ga", 0.3334, 0.0004, 0.5592], ["Ga", 0.1678, 0.1663, 0.5578], ["Ga", 0.3358, 0.5024, 0.5584], ["Ga", 0.4987, 0.8332, 0.5584], ["Ga", 0.5005, 0.3339, 0.5586], ["Ga", 0.6666, 0.6664, 0.557], ["Ga", 0.8358, 0.0008, 0.5574], ["Ga", 0.6645, 0.1661, 0.5577], ["Ga", 0.8329, 0.5002, 0.5579], ["Ga", 0.0008, 0.834, 0.5569], ["Ga", 0.9999, 0.3331, 0.5573], ["N", 0.0, 0.5, 0.5437], ["N", 0.1667, 0.8333, 0.5437], ["N", 0.0, 0.0, 0.5437], ["N", 0.1667, 0.3333, 0.5437], ["N", 0.3333, 0.6667, 0.5437], ["N", 0.3333, 0.1667, 0.5437], ["N", 0.5, 0.5, 0.5437], ["N", 0.6667, 0.8333, 0.5437], ["N", 0.5, 0.0, 0.5437], ["N", 0.6667, 0.3333, 0.5437], ["N", 0.8333, 0.6667, 0.5437], ["N", 0.8333, 0.1667, 0.5437], ["Ga", 0.0, 0.5, 0.5008], ["Ga", 0.1667, 0.8333, 0.5008], ["Ga", 0.0, 0.0, 0.5008], ["Ga", 0.1667, 0.3333, 0.5008], ["Ga", 0.3333, 0.6667, 0.5008], ["Ga", 0.3333, 0.1667, 0.5008], ["Ga", 0.5, 0.5, 0.5008], ["Ga", 0.6667, 0.8333, 0.5008], ["Ga", 0.5, 0.0, 0.5008], ["Ga", 0.6667, 0.3333, 0.5008], ["Ga", 0.8333, 0.6667, 0.5008], ["Ga", 0.8333, 0.1667, 0.5008], ["N", 0.1667, 0.6667, 0.4868], ["N", 0.3333, 1.0, 0.4868], ["N", 0.1667, 0.1667, 0.4868], ["N", 0.3333, 0.5, 0.4868], ["N", 0.5, 0.8333, 0.4868], ["N", 0.5, 0.3333, 0.4868], ["N", 0.6667, 0.6667, 0.4868], ["N", 0.8333, 1.0, 0.4868], ["N", 0.6667, 0.1667, 0.4868], ["N", 0.8333, 0.5, 0.4868], ["N", 0.0, 0.8333, 0.4868], ["N", 1.0, 0.3333, 0.4868], ["Ga", 0.1667, 0.6667, 0.4439], ["Ga", 0.3333, 1.0, 0.4439], ["Ga", 0.1667, 0.1667, 0.4439], ["Ga", 0.3333, 0.5, 0.4439], ["Ga", 0.5, 0.8333, 0.4439], ["Ga", 0.5, 0.3333, 0.4439], ["Ga", 0.6667, 0.6667, 0.4439], ["Ga", 0.8333, 1.0, 0.4439], ["Ga", 0.6667, 0.1667, 0.4439], ["Ga", 0.8333, 0.5, 0.4439], ["Ga", 0.0, 0.8333, 0.4439], ["Ga", 1.0, 0.3333, 0.4439], ["N", 0.0, 0.5, 0.4299], ["N", 0.1667, 0.8333, 0.4299], ["N", 0.0, 0.0, 0.4299], ["N", 0.1667, 0.3333, 0.4299], ["N", 0.3333, 0.6667, 0.4299], ["N", 0.3333, 0.1667, 0.4299], ["N", 0.5, 0.5, 0.4299], ["N", 0.6667, 0.8333, 0.4299], ["N", 0.5, 0.0, 0.4299], ["N", 0.6667, 0.3333, 0.4299], ["N", 0.8333, 0.6667, 0.4299], ["N", 0.8333, 0.1667, 0.4299], ["Ga", 0.0, 0.5, 0.387], ["Ga", 0.1667, 0.8333, 0.387], ["Ga", 0.0, 0.0, 0.387], ["Ga", 0.1667, 0.3333, 0.387], ["Ga", 0.3333, 0.6667, 0.387], ["Ga", 0.3333, 0.1667, 0.387], ["Ga", 0.5, 0.5, 0.387], ["Ga", 0.6667, 0.8333, 0.387], ["Ga", 0.5, 0.0, 0.387], ["Ga", 0.6667, 0.3333, 0.387], ["Ga", 0.8333, 0.6667, 0.387], ["Ga", 0.8333, 0.1667, 0.387], ["N", 0.1667, 0.6667, 0.373], ["N", 0.3333, 1.0, 0.373], ["N", 0.1667, 0.1667, 0.373], ["N", 0.3333, 0.5, 0.373], ["N", 0.5, 0.8333, 0.373], ["N", 0.5, 0.3333, 0.373], ["N", 0.6667, 0.6667, 0.373], ["N", 0.8333, 1.0, 0.373], ["N", 0.6667, 0.1667, 0.373], ["N", 0.8333, 0.5, 0.373], ["N", 0.0, 0.8333, 0.373], ["N", 1.0, 0.3333, 0.373], ["H", 0.3333, 1.0, 0.3507], ["H", 0.1667, 0.1667, 0.3507], ["H", 0.3333, 0.5, 0.3507], ["H", 0.5, 0.8333, 0.3507], ["H", 0.6667, 0.6667, 0.3507], ["H", 0.6667, 0.1667, 0.3507], ["H", 0.8333, 0.5, 0.3507], ["H", 0.0, 0.8333, 0.3507], ["H", 1.0, 0.3333, 0.3507], ["Ga", 0.9954, 0.498, 0.998], ["Ga", 0.1701, 0.8379, 0.998], ["Ga", 0.9981, 0.998, 0.0063], ["Ga", 0.1651, 0.332, 0.0017], ["Ga", 0.3292, 0.661, 0.0001], ["Ga", 0.3365, 0.1651, 0.9996], ["Ga", 0.4937, 0.4986, 0.998], ["Ga", 0.658, 0.8296, 0.9991], ["Ga", 0.4954, 0.9956, 0.0011], ["Ga", 0.6623, 0.3293, 0.9985], ["Ga", 0.8246, 0.6641, 0.0016], ["Ga", 0.8321, 0.1645, 0.002], ["N", 0.1623, 0.6655, 0.0121], ["N", 0.3325, 0.9992, 0.0155], ["N", 0.1668, 0.1634, 0.0141], ["N", 0.332, 0.4987, 0.0151], ["N", 0.4949, 0.8288, 0.0147], ["N", 0.5005, 0.3364, 0.0132], ["N", 0.6602, 0.6654, 0.0143], ["N", 0.8286, 0.9939, 0.0143], ["N", 0.6621, 0.1642, 0.0141], ["N", 0.8301, 0.4988, 0.0137], ["N", 0.9971, 0.8296, 0.0134], ["N", 0.0002, 0.3358, 0.0145], ["Ga", 0.1659, 0.6663, 0.0557], ["Ga", 0.3334, 0.9999, 0.0571], ["Ga", 0.1687, 0.1677, 0.0574], ["Ga", 0.3345, 0.5008, 0.057], ["Ga", 0.4991, 0.8326, 0.0569], ["Ga", 0.5009, 0.3348, 0.056], ["Ga", 0.6648, 0.6661, 0.0567], ["Ga", 0.8309, 0.9986, 0.0575], ["Ga", 0.665, 0.1667, 0.0567], ["Ga", 0.8329, 0.499, 0.0564], ["Ga", 0.0002, 0.8313, 0.0571], ["Ga", 0.0006, 0.335, 0.0569], ["N", 0.0, 0.5, 0.0709], ["N", 0.1667, 0.8333, 0.0709], ["N", 0.0, 0.0, 0.0709], ["N", 0.1667, 0.3333, 0.0709], ["N", 0.3333, 0.6667, 0.0709], ["N", 0.3333, 0.1667, 0.0709], ["N", 0.5, 0.5, 0.0709], ["N", 0.6667, 0.8333, 0.0709], ["N", 0.5, 0.0, 0.0709], ["N", 0.6667, 0.3333, 0.0709], ["N", 0.8333, 0.6667, 0.0709], ["N", 0.8333, 0.1667, 0.0709], ["Ga", 0.0, 0.5, 0.1138], ["Ga", 0.1667, 0.8333, 0.1138], ["Ga", 0.0, 0.0, 0.1138], ["Ga", 0.1667, 0.3333, 0.1138], ["Ga", 0.3333, 0.6667, 0.1138], ["Ga", 0.3333, 0.1667, 0.1138], ["Ga", 0.5, 0.5, 0.1138], ["Ga", 0.6667, 0.8333, 0.1138], ["Ga", 0.5, 0.0, 0.1138], ["Ga", 0.6667, 0.3333, 0.1138], ["Ga", 0.8333, 0.6667, 0.1138], ["Ga", 0.8333, 0.1667, 0.1138], ["N", 0.1667, 0.6667, 0.1278], ["N", 0.3333, 1.0, 0.1278], ["N", 0.1667, 0.1667, 0.1278], ["N", 0.3333, 0.5, 0.1278], ["N", 0.5, 0.8333, 0.1278], ["N", 0.5, 0.3333, 0.1278], ["N", 0.6667, 0.6667, 0.1278], ["N", 0.8333, 1.0, 0.1278], ["N", 0.6667, 0.1667, 0.1278], ["N", 0.8333, 0.5, 0.1278], ["N", 0.0, 0.8333, 0.1278], ["N", 1.0, 0.3333, 0.1278], ["Ga", 0.1667, 0.6667, 0.1707], ["Ga", 0.3333, 1.0, 0.1707], ["Ga", 0.1667, 0.1667, 0.1707], ["Ga", 0.3333, 0.5, 0.1707], ["Ga", 0.5, 0.8333, 0.1707], ["Ga", 0.5, 0.3333, 0.1707], ["Ga", 0.6667, 0.6667, 0.1707], ["Ga", 0.8333, 1.0, 0.1707], ["Ga", 0.6667, 0.1667, 0.1707], ["Ga", 0.8333, 0.5, 0.1707], ["Ga", 0.0, 0.8333, 0.1707], ["Ga", 1.0, 0.3333, 0.1707], ["N", 0.0, 0.5, 0.1847], ["N", 0.1667, 0.8333, 0.1847], ["N", 0.0, 0.0, 0.1847], ["N", 0.1667, 0.3333, 0.1847], ["N", 0.3333, 0.6667, 0.1847], ["N", 0.3333, 0.1667, 0.1847], ["N", 0.5, 0.5, 0.1847], ["N", 0.6667, 0.8333, 0.1847], ["N", 0.5, 0.0, 0.1847], ["N", 0.6667, 0.3333, 0.1847], ["N", 0.8333, 0.6667, 0.1847], ["N", 0.8333, 0.1667, 0.1847], ["Ga", 0.0, 0.5, 0.2276], ["Ga", 0.1667, 0.8333, 0.2276], ["Ga", 0.0, 0.0, 0.2276], ["Ga", 0.1667, 0.3333, 0.2276], ["Ga", 0.3333, 0.6667, 0.2276], ["Ga", 0.3333, 0.1667, 0.2276], ["Ga", 0.5, 0.5, 0.2276], ["Ga", 0.6667, 0.8333, 0.2276], ["Ga", 0.5, 0.0, 0.2276], ["Ga", 0.6667, 0.3333, 0.2276], ["Ga", 0.8333, 0.6667, 0.2276], ["Ga", 0.8333, 0.1667, 0.2276], ["N", 0.1667, 0.6667, 0.2416], ["N", 0.3333, 1.0, 0.2416], ["N", 0.1667, 0.1667, 0.2416], ["N", 0.3333, 0.5, 0.2416], ["N", 0.5, 0.8333, 0.2416], ["N", 0.5, 0.3333, 0.2416], ["N", 0.6667, 0.6667, 0.2416], ["N", 0.8333, 1.0, 0.2416], ["N", 0.6667, 0.1667, 0.2416], ["N", 0.8333, 0.5, 0.2416], ["N", 0.0, 0.8333, 0.2416], ["N", 1.0, 0.3333, 0.2416], ["H", 0.3333, 1.0, 0.2639], ["H", 0.1667, 0.1667, 0.2639], ["H", 0.3333, 0.5, 0.2639], ["H", 0.5, 0.8333, 0.2639], ["H", 0.6667, 0.6667, 0.2639], ["H", 0.6667, 0.1667, 0.2639], ["H", 0.8333, 0.5, 0.2639], ["H", 0.0, 0.8333, 0.2639], ["H", 1.0, 0.3333, 0.2639], ["O", 0.3805, 0.1643, 0.9616], ["Al", 0.6453, 0.0994, 0.8969], ["O", 0.0696, 0.5623, 0.7534], ["O", 0.8469, 0.3939, 0.7046], ["O", 0.2943, 0.657, 0.6573], ["O", 0.9776, 0.2273, 0.8599], ["O", 0.7239, 0.283, 0.757], ["O", 0.8424, 0.1671, 0.9634], ["O", 0.0375, 0.7165, 0.8213], ["O", 0.5118, 0.7649, 0.8555], ["O", 0.1704, 0.2344, 0.81], ["O", 0.2331, 0.1751, 0.863], ["Ta", 0.0665, 0.5749, 0.8351], ["Al", 0.3364, 0.6254, 0.8668], ["Ta", 0.4439, 0.8077, 0.934], ["O", 0.2773, 0.0331, 0.8126], ["O", 0.6739, 0.088, 0.8592], ["O", 0.9666, 0.8317, 0.8971], ["Al", 0.6635, 0.9856, 0.6689], ["Al", 0.3697, 0.3417, 0.8722], ["O", 0.0042, 0.1149, 0.9101], ["Al", 0.1645, 0.7274, 0.7365], ["O", 0.0675, 0.4341, 0.8096], ["Ta", 0.2323, 0.4214, 0.8138], ["O", 0.3192, 0.8402, 0.9156], ["O", 0.8001, 0.6545, 0.8527], ["Al", 0.9291, 0.7875, 0.8298], ["Al", 0.1234, 0.6313, 0.6732], ["Al", 0.8469, 0.3164, 0.6709], ["O", 0.3733, 0.2086, 0.6597], ["Ta", 0.3813, 0.6566, 0.7029], ["O", 0.7632, 0.0402, 0.8124], ["Al", 0.3451, 0.9877, 0.7841], ["O", 0.4422, 0.1287, 0.7623], ["O", 0.1678, 0.6118, 0.8695], ["O", 0.3123, 0.7985, 0.7068], ["O", 0.7834, 0.6775, 0.6982], ["O", 0.3266, 0.6414, 0.9592], ["O", 0.7324, 0.0199, 0.7045], ["Ta", 0.9071, 0.0831, 0.7207], ["O", 0.0303, 0.961, 0.8425], ["O", 0.5829, 0.3783, 0.7149], ["O", 0.1928, 0.3299, 0.6512], ["O", 0.8004, 0.531, 0.9081], ["Al", 0.4945, 0.6342, 0.7667], ["O", 0.299, 0.6452, 0.8234], ["O", 0.5799, 0.7762, 0.7922], ["O", 0.9879, 0.4733, 0.6536], ["O", 0.5643, 0.733, 0.6932], ["O", 0.0463, 0.7011, 0.7041], ["Al", 0.4667, 0.7915, 0.8183], ["Al", 0.5645, 0.2266, 0.7381], ["O", 0.9542, 0.4798, 0.9571], ["Al", 0.6487, 0.6669, 0.944], ["O", 0.2149, 0.0419, 0.9095], ["O", 0.6348, 0.6202, 0.7528], ["Al", 0.8143, 0.674, 0.8908], ["Al", 0.7687, 0.6337, 0.7774], ["O", 0.6773, 0.703, 0.9055], ["O", 0.1057, 0.764, 0.6526], ["O", 0.5374, 0.3871, 0.8605], ["Ta", 0.1582, 0.3563, 0.6889], ["Al", 0.5402, 0.2872, 0.6802], ["O", 0.683, 0.3262, 0.6566], ["Al", 0.6797, 0.7007, 0.6698], ["O", 0.958, 0.2448, 0.6875], ["Al", 0.6473, 0.8216, 0.8831], ["O", 0.6467, 0.2581, 0.822], ["Al", 0.1886, 0.1015, 0.8273], ["Al", 0.7047, 0.5517, 0.7251], ["O", 0.8167, 0.2361, 0.9093], ["Al", 0.8292, 0.294, 0.946], ["Ta", 0.3366, 0.0215, 0.9342], ["O", 0.1896, 0.8832, 0.96], ["O", 0.693, 0.8597, 0.6512], ["Ta", 0.9898, 0.8168, 0.6825], ["O", 0.3595, 0.3726, 0.9089], ["O", 0.2029, 0.3383, 0.9633], ["O", 0.6054, 0.9229, 0.9075], ["O", 0.5661, 0.5358, 0.6541], ["O", 0.4745, 0.95, 0.8083], ["O", 0.1244, 0.4056, 0.9125], ["O", 0.9653, 0.2633, 0.7417], ["Al", 0.6279, 0.0943, 0.8216], ["O", 0.84, 0.9864, 0.7558], ["O", 0.9526, 0.9432, 0.7043], ["Ta", 0.0607, 0.0177, 0.8866], ["O", 0.8083, 0.9324, 0.8675], ["O", 0.7888, 0.6464, 0.9608], ["O", 0.8301, 0.5643, 0.7506], ["O", 0.8524, 0.7453, 0.65], ["O", 0.6857, 0.5104, 0.8042], ["O", 0.6991, 0.3403, 0.958], ["Ta", 0.291, 0.4596, 0.9324], ["Al", 0.8179, 0.5169, 0.9443], ["O", 0.3185, 0.4572, 0.8534], ["O", 0.395, 0.6424, 0.9058], ["O", 0.3699, 0.4895, 0.786], ["O", 0.6296, 0.8038, 0.9591], ["O", 0.1504, 0.1929, 0.7056], ["O", 0.401, 0.6783, 0.7431], ["O", 0.8409, 0.7982, 0.7971], ["O", 0.7762, 0.149, 0.6511], ["O", 0.2168, 0.9706, 0.692], ["O", 0.4951, 0.5209, 0.9574], ["Al", 0.8297, 0.0793, 0.8491], ["O", 0.4714, 0.953, 0.9615], ["Ta", 0.6957, 0.4307, 0.8382], ["Al", 0.3771, 0.9667, 0.6908], ["Al", 0.7627, 0.9084, 0.789], ["O", 0.2336, 0.847, 0.7632], ["O", 0.1531, 0.5263, 0.7003], ["O", 0.0727, 0.003, 0.653], ["Ta", 0.9046, 0.3994, 0.7425], ["Al", 0.9842, 0.2556, 0.8973], ["O", 0.883, 0.4622, 0.8484], ["Al", 0.2053, 0.112, 0.6784], ["O", 0.5085, 0.1124, 0.9116], ["O", 0.4926, 0.9673, 0.6597], ["O", 0.3484, 0.4699, 0.7028], ["O", 0.5091, 0.1353, 0.7025]]}, "definitions": "The barrier for holes is the channel's valence edge less the insulator's, and that for electrons is the insulator's conduction edge less the channel's. By our own rule, the glass's valence edge passes over one filled level for every 20 anions, which in oxides usually puts it 0.2 to 0.7 eV under the highest, and with nitrogen can put it further. Its conduction edge passes over up to as many empty levels that are spread over fewer than ten atoms.", "run_times": ["r²SCAN and HSE06 on the channel's crystal (4 atoms): 11 s on 16 vCPUs (Intel Xeon).", "melt, quench and vibrations of the glass with PET-MAD, 6 runs (112 atoms): 2,034 to 2,178 s each on 4 vCPUs (AMD EPYC).", "r²SCAN relaxation of the glass in the DFT code, 6 runs (112 atoms): 104 to 454 s each on 16 vCPUs (AMD EPYC, Intel Xeon).", "levels of the glass in the DFT code, once with HSE06 and twice with dielectric-dependent PBE0, 6 runs (112 atoms): 170 to 621 s each on 16 vCPUs (AMD EPYC, Intel Xeon).", "melt and quench of the insulator on the channel with PET-MAD, 10 runs (289 atoms): 720 to 1,688 s each on 16 vCPUs (AMD EPYC, Intel Xeon).", "r²SCAN relaxation of the stack in the DFT code, 10 runs (379 atoms): 298 to 665 s each on 16 vCPUs (AMD EPYC, Intel Xeon)."]}